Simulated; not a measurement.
{"molecule": "MnI(CO)3", "what": "How tricarbonyliodomanganese ionises, takes up an electron and breaks into ions, in the gas", "formula": "C3IMnO3", "ligands": {"CO": "carbonyl"}, "about": "Each species is calculated as one molecule in vacuum, in its lowest form found. Molecules are chosen to fill series, and some have never been made.", "series": ["The ions of MI(CO)3, in the gas", "The ions of Mn(CO)3X, in the gas", "The ions of MnI(CO)ₙ, in the gas", "Ions by the loss of I from MI(CO)3, in the gas", "Ions by the loss of X from Mn(CO)3X, in the gas", "Ions by the loss of I from MnI(CO)ₙ, in the gas", "Ions by the loss of CO from MI(CO)3, in the gas", "Ions by the loss of CO from Mn(CO)3X, in the gas", "Ions by the loss of CO from MnI(CO)ₙ, in the gas"], "method": {"program": "PySCF 2.15.1, with density fitting. Our own code converges most of its orbitals, by direct minimisation, moves the atoms, and does some of its sums in a faster order.", "structures": "Relaxed in ωB97X-D3(BJ) and def2-TZVP (def2-SVP on C and H past 12 atoms), with core potentials beyond Kr, and with diffuse s and p functions for an anion. Differences of its forces gave the harmonic vibrations. Hirshfeld's charges and spins rest on spherical, spin-restricted Hartree–Fock atoms in their ground configurations, with fractional fillings.", "search": "A neutral's shapes, conformers and spins were searched with the learned potential OrbMol-v2, and then with DFT. Each ion was relaxed in its likely spins, first in def2-SVP, from the neutral's structure, from forms that the potential proposed and, with up to 8 atoms, from stretched and bent ones. It's the lowest form that any start reached, even if its bonds changed. Other isomers weren't searched for, and may lie lower.", "energies": "Differences of single points on those structures, with all electrons and scalar relativity (X2C), in x2c-TZVPPall with diffuse s, p and d functions (on H, x2c-TZVPall with a diffuse s). Each electronic state is the lowest found in ωB97X-D3(BJ), and the other methods start from it. Open shells are unrestricted, and so is a singlet where that was found to lower it. The main method is ωB97M-V, whose VV10 term is added after convergence, and B2GP-PLYP is a double hybrid. Each species has the spin that is lowest in ωB97M-V, unless all three other functionals put another lower. PBE0, and r²SCAN more so, tend to spread a hole or an extra electron too widely, which makes such ions too stable. An anion counts only if it holds its electron, in ωB97M-V and at its own structure, since the energy of one that doesn't depends on the basis.", "CCSD(T)": "On BHandHLYP's determinant of the same state, in x2c-QZVPPall with diffuse s to f functions (on H, x2c-TZVPPall with diffuse s and p). The empty orbitals are cut to the natural ones with fillings over about 10⁻⁴, and MP2 adds the rest. The valence is correlated, with the outer core of groups 1 to 12 and the filled d shell of groups 13 and 14. It isn't extrapolated to a complete basis.", "shared_terms": "Every method's value includes the same spin–orbit shift, from two-component X2C with Boettger's screening, in a split-valence basis, with 30% exact and 70% non-collinear Slater exchange, whose spin part is scaled where a transition metal's spin would otherwise change. In tests that scaling itself lowered a state by up to 0.14 eV (2% of an ionisation energy), and which states had it isn't recorded. The shift can also miss much of a degenerate level's lowering, which matters most in small radicals of heavy metals. Adiabatic values and thresholds are for 0 K, with the same unscaled zero-point energies. Vertical ones have none. An affinity is positive where the anion lies below the neutral.", "neutrals_whose_search_was_refined_in_PBE0-D3(BJ)_in_dft": ["Mn(CO)3", "CO"]}, "checks_against_measurements": ["On 24 measured vertical ionisation energies of transition metals' compounds (d⁰ and d¹⁰ halides and oxides, metallocenes and two carbonyls), ωB97M-V is off by a mean of 0.22 eV (2.3%), which passes the limit of 5% that was set beforehand, as do its trends. It had no case like this one, so this counts as unchecked.", "On 23 measured adiabatic ionisation energies of transition metals' compounds (small oxides, carbonyls, Cp compounds and three monofluorides), ωB97M-V is off by a mean of 0.22 eV (2.9%), which passes the limit of 5% that was set beforehand, as do its trends. It had no case like this one, so this counts as unchecked.", "On 36 measured adiabatic electron affinities of transition metals' compounds (mostly oxides and carbonyls, with only two halides), ωB97M-V is off by a mean of 0.20 eV (9.8%), which passes the limit of 12% that was set beforehand, as do its trends. It had no case like this one, so this counts as unchecked.", "On 14 measured vertical detachment energies (two thirds of them of metal halides' closed-shell anions), ωB97M-V is off by a mean of 0.13 eV (2.7%), but that is too few to judge. It gave no value for 1 more. Its mean signed error is -2.0%, and its largest is 0.22 eV. Its differences between related molecules are 17% off, and 5 of the 5 that are clearly not zero have the right sign. The other methods' mean errors are PBE0-D3(BJ) 11.1% on 14, r²SCAN-D4 15.0% on 14, B2GP-PLYP-D3(BJ) 5.4% on 14, CCSD(T) 1.2% on 14.", "On 16 measured thresholds of dissociative ionisation (of halomethanes, three hydrides and three carbonyls), ωB97M-V is off by a mean of 0.25 eV (2.1%), which passes the limit of 3% that was set beforehand, as do its trends. It had no case like this one, so this counts as unchecked.", "Vertical affinities and the other thresholds have no check of their own."], "check_of_the_search": "120 of these molecules, of up to 25 atoms, were drawn at random and calculated again from other starts, with twice the search. Of 63 main-group ones, 59 kept their ionisation energies and adiabatic affinity within 0.05 eV (about 0.5% of an ionisation energy), and in 1 a value changed by over 0.2 eV or only one search found the ion. Of 57 with a transition metal, 54 kept their ionisation energies and adiabatic affinity within 0.05 eV (about 0.5% of an ionisation energy), and in none a value changed by over 0.2 eV or only one search found the ion.", "check_in_a_second_code": "Psi4 1.11 repeated ωB97M-V's single points for 56 small molecules drawn at random, from its own first guess and with no search for the electronic state. Of 99 adiabatic ionisation energies and affinities, 88 agree within 0.02 eV (about 0.2% of an ionisation energy, or 1% of an affinity), and 9 differ by over 0.1 eV. In 8 of those Psi4's total energies are the higher, as they would be if it stopped in a higher state. The median difference is 0.3 meV. ", "doubts": ["ωB97X-D3(BJ)'s bonds from iodine to heavy atoms are often 1 to 2% shorter than PBE0-D3(BJ)'s, and probably too short and stiff. We estimate that this lowers every method's vertical affinity and detachment energy by about 0.05 eV for each iodine, and by up to 0.3 eV (10 to 17%) in SnI4.", "Some of these results are doubtful; see the notes after them."], "ionisation": {"vertical_ionisation_energy": {"eV": {"ωB97M-V": 8.96, "PBE0-D3(BJ)": 8.93, "r²SCAN-D4": 9.01, "B2GP-PLYP-D3(BJ)": 9.62, "CCSD(T)": 9.08}, "agreement": "They agree on its sign, and span 0.69 eV (8% of ωB97M-V's).", "of_which_eV": {"spin–orbit": -0.03}}, "adiabatic_ionisation_energy": {"eV": {"ωB97M-V": 6.71, "PBE0-D3(BJ)": 7.1, "r²SCAN-D4": 8.25, "B2GP-PLYP-D3(BJ)": 7.66, "CCSD(T)": 7.24}, "agreement": "They agree on its sign, and span 1.54 eV (23% of ωB97M-V's).", "of_which_eV": {"zero-point": -0.12, "spin–orbit": 0.0}}, "the_ion's_relaxation_from_the_neutral's_structure_in_ωB97M-V_eV": -2.15, "the_orbital_that_is_emptied_in_ωB97M-V": {"percent_on": {"Mn 3d": 78, "O 2p": 10, "C 2p": 7, "I 5p": 4}, "rms_radius_Å": 1.4, "without_that_electron_it_is_a": "doublet"}}, "attachment": {"vertical_electron_affinity": {"eV": {"ωB97M-V": 1.8, "PBE0-D3(BJ)": 2.01, "r²SCAN-D4": 2.03, "B2GP-PLYP-D3(BJ)": 1.38, "CCSD(T)": 1.89}, "agreement": "They agree on its sign, and span 0.65 eV (36% of ωB97M-V's).", "of_which_eV": {"spin–orbit": 0.03}}, "adiabatic_electron_affinity": {"eV": {"ωB97M-V": 2.07, "PBE0-D3(BJ)": 2.31, "r²SCAN-D4": 2.42, "B2GP-PLYP-D3(BJ)": 1.64, "CCSD(T)": 2.23}, "agreement": "They agree on its sign, and span 0.78 eV (38% of ωB97M-V's).", "of_which_eV": {"zero-point": 0.04, "spin–orbit": -0.01}}, "anion's_vertical_detachment_energy": {"eV": {"ωB97M-V": 2.35, "PBE0-D3(BJ)": 2.55, "r²SCAN-D4": 2.57, "B2GP-PLYP-D3(BJ)": 1.82, "CCSD(T)": 2.43}, "agreement": "They agree on its sign, and span 0.75 eV (32% of ωB97M-V's).", "of_which_eV": {"spin–orbit": -0.01}}, "the_ion's_relaxation_from_the_neutral's_structure_in_ωB97M-V_eV": -0.27, "the_extra_electron's_orbital_in_the_relaxed_anion_in_ωB97M-V": {"percent_on": {"Mn 3d": 62, "C 2p": 14, "C 2s": 8, "O 2p": 6, "I 5p": 6, "beyond the free atoms' filled and partly filled shells": 5}, "rms_radius_Å": 1.6, "without_that_electron_it_is_a": "singlet"}}, "breaking": {"a_threshold_is": "The least energy that an electron has to bring, for two parts at rest in their lowest forms. An ion can appear later than that, since no barrier or rate of breaking is calculated, and attachment happens only at the molecule's resonances, which aren't calculated either. A negative threshold means that the step gives out energy. To break a bond into neutrals or an ion pair, an electron usually has to excite the molecule first, which can take several eV more than the energy given. Only the breaks that are listed were calculated, and another, such as one within a ligand or the loss of H2 or HX, may need less.", "breaks": [{"parts": [{"species": "Mn(CO)3", "name": "tricarbonylmanganese", "spins": {"Mn(CO)3": "quartet", "Mn(CO)3⁺": "quintet", "Mn(CO)3⁻": "triplet"}, "in_ωB97M-V_eV": {"adiabatic ionisation energy": 6.24, "adiabatic electron affinity": 1.1}}, {"species": "I", "name": "iodine atom", "spins": {"I": "doublet", "I⁺": "triplet", "I⁻": "singlet"}, "in_ωB97M-V_eV": {"adiabatic ionisation energy": 10.32, "adiabatic electron affinity": 2.92}}], "thresholds": [{"bond dissociation energy at 0 K": "MnI(CO)3 → Mn(CO)3 + I", "eV": {"ωB97M-V": 2.85, "PBE0-D3(BJ)": 2.72, "r²SCAN-D4": 3.1, "B2GP-PLYP-D3(BJ)": 3.74, "CCSD(T)": 3.3}, "agreement": "They agree on its sign, and span 1.02 eV (36% of ωB97M-V's).", "of_which_eV": {"zero-point": -0.09, "spin–orbit": -0.28}}, {"dissociative ionisation": "e⁻ + MnI(CO)3 → Mn(CO)3⁺ + I + 2 e⁻", "eV": {"ωB97M-V": 9.09, "PBE0-D3(BJ)": 9.4, "r²SCAN-D4": 10.4, "B2GP-PLYP-D3(BJ)": 10.21, "CCSD(T)": 9.85}, "agreement": "They agree on its sign, and span 1.31 eV (14% of ωB97M-V's).", "of_which_eV": {"zero-point": -0.13, "spin–orbit": -0.28}, "dissociation_energy_of_MnI(CO)3⁺_into_these_in_ωB97M-V_eV": 2.37}, {"dissociative ionisation": "e⁻ + MnI(CO)3 → Mn(CO)3 + I⁺ + 2 e⁻", "eV": {"ωB97M-V": 13.17, "PBE0-D3(BJ)": 13.08, "r²SCAN-D4": 13.48, "B2GP-PLYP-D3(BJ)": 14.01, "CCSD(T)": 13.55}, "agreement": "They agree on its sign, and span 0.93 eV (7% of ωB97M-V's).", "of_which_eV": {"zero-point": -0.09, "spin–orbit": -0.49}, "dissociation_energy_of_MnI(CO)3⁺_into_these_in_ωB97M-V_eV": 6.46}, {"dissociative attachment": "e⁻ + MnI(CO)3 → Mn(CO)3⁻ + I", "eV": {"ωB97M-V": 1.75, "PBE0-D3(BJ)": 1.36, "r²SCAN-D4": 1.43, "B2GP-PLYP-D3(BJ)": 3.1, "CCSD(T)": 1.97}, "agreement": "They agree on its sign, and span 1.74 eV (99% of ωB97M-V's).", "of_which_eV": {"zero-point": -0.1, "spin–orbit": -0.28}, "dissociation_energy_of_MnI(CO)3⁻_into_these_in_ωB97M-V_eV": 3.82}, {"dissociative attachment": "e⁻ + MnI(CO)3 → Mn(CO)3 + I⁻", "eV": {"ωB97M-V": -0.08, "PBE0-D3(BJ)": -0.25, "r²SCAN-D4": 0.1, "B2GP-PLYP-D3(BJ)": 0.83, "CCSD(T)": 0.36}, "agreement": "They disagree on its sign, and span 1.08 eV (1350% of ωB97M-V's).", "of_which_eV": {"zero-point": -0.09, "spin–orbit": 0.03}, "dissociation_energy_of_MnI(CO)3⁻_into_these_in_ωB97M-V_eV": 1.99}, {"ion pair": "e⁻ + MnI(CO)3 → Mn(CO)3⁺ + I⁻ + e⁻", "eV": {"ωB97M-V": 6.16, "PBE0-D3(BJ)": 6.43, "r²SCAN-D4": 7.39, "B2GP-PLYP-D3(BJ)": 7.29, "CCSD(T)": 6.91}, "agreement": "They agree on its sign, and span 1.23 eV (20% of ωB97M-V's).", "of_which_eV": {"zero-point": -0.13, "spin–orbit": 0.03}}]}, {"parts": [{"species": "MnI(CO)2", "name": "dicarbonyliodomanganese", "spins": {"MnI(CO)2": "quintet", "MnI(CO)2⁺": "sextet", "MnI(CO)2⁻": "quartet"}, "in_ωB97M-V_eV": {"adiabatic ionisation energy": 6.92, "adiabatic electron affinity": 1.69}}, {"species": "CO", "name": "carbon monoxide", "spins": {"CO": "singlet", "CO⁺": "doublet"}, "in_ωB97M-V_eV": {"adiabatic ionisation energy": 14.21}, "notes": ["No form of CO⁻ was found that holds its electron and lies less than 1 eV above CO, in ωB97X-D3(BJ) and without zero-point energy."]}], "thresholds": [{"bond dissociation energy at 0 K": "MnI(CO)3 → MnI(CO)2 + CO", "eV": {"ωB97M-V": 0.51, "PBE0-D3(BJ)": 0.72, "r²SCAN-D4": 1.64, "B2GP-PLYP-D3(BJ)": 1.73, "CCSD(T)": 1.21}, "agreement": "They agree on its sign, and span 1.22 eV (239% of ωB97M-V's).", "of_which_eV": {"zero-point": -0.17, "spin–orbit": 0.01}}, {"dissociative ionisation": "e⁻ + MnI(CO)3 → MnI(CO)2⁺ + CO + 2 e⁻", "eV": {"ωB97M-V": 7.43, "PBE0-D3(BJ)": 7.86, "r²SCAN-D4": 9.07, "B2GP-PLYP-D3(BJ)": 8.4, "CCSD(T)": 7.98}, "agreement": "They agree on its sign, and span 1.64 eV (22% of ωB97M-V's).", "of_which_eV": {"zero-point": -0.18, "spin–orbit": 0.0}, "dissociation_energy_of_MnI(CO)3⁺_into_these_in_ωB97M-V_eV": 0.72}, {"dissociative ionisation": "e⁻ + MnI(CO)3 → MnI(CO)2 + CO⁺ + 2 e⁻", "eV": {"ωB97M-V": 14.72, "PBE0-D3(BJ)": 14.7, "r²SCAN-D4": 15.47, "B2GP-PLYP-D3(BJ)": 15.75, "CCSD(T)": 15.21}, "agreement": "They agree on its sign, and span 1.05 eV (7% of ωB97M-V's).", "of_which_eV": {"zero-point": -0.17, "spin–orbit": 0.01}, "dissociation_energy_of_MnI(CO)3⁺_into_these_in_ωB97M-V_eV": 8.01}, {"dissociative attachment": "e⁻ + MnI(CO)3 → MnI(CO)2⁻ + CO", "eV": {"ωB97M-V": -1.18, "PBE0-D3(BJ)": -1.15, "r²SCAN-D4": -0.55, "B2GP-PLYP-D3(BJ)": 0.09, "CCSD(T)": -0.63}, "agreement": "They disagree on its sign, and span 1.27 eV (108% of ωB97M-V's).", "of_which_eV": {"zero-point": -0.17, "spin–orbit": 0.02}, "dissociation_energy_of_MnI(CO)3⁻_into_these_in_ωB97M-V_eV": 0.89}, {"ion pair": "e⁻ + MnI(CO)3 → MnI(CO)2⁻ + CO⁺ + e⁻", "eV": {"ωB97M-V": 13.03, "PBE0-D3(BJ)": 12.82, "r²SCAN-D4": 13.29, "B2GP-PLYP-D3(BJ)": 14.11, "CCSD(T)": 13.36}, "agreement": "They agree on its sign, and span 1.29 eV (10% of ωB97M-V's).", "of_which_eV": {"zero-point": -0.17, "spin–orbit": 0.02}}]}], "notes": ["In ωB97M-V the lowest dissociative ionisation here is e⁻ + MnI(CO)3 → MnI(CO)2⁺ + CO + 2 e⁻, at 7.43 eV. It's the lowest in the other methods too.", "In ωB97M-V the lowest dissociative attachment here is e⁻ + MnI(CO)3 → MnI(CO)2⁻ + CO, at -1.18 eV. It's the lowest in the other methods too."]}, "structures": [{"species": "MnI(CO)3", "spin": "singlet", "spins_relaxed": ["singlet", "triplet", "quintet"], "electronic_energies_of_other_low_spins_over_this_one_eV": {"quintet": {"ωB97M-V": 0.12, "PBE0-D3(BJ)": 0.18, "r²SCAN-D4": 0.83, "B2GP-PLYP-D3(BJ)": 1.28}, "triplet": {"ωB97M-V": 0.31, "PBE0-D3(BJ)": 0.25, "r²SCAN-D4": 0.69, "B2GP-PLYP-D3(BJ)": 1.02}}, "starts_relaxed": {"by the learned potential": 54, "by DFT": 15}, "in_ωB97X-D3(BJ)": {"parts": [{"part": "Mn", "count": 1, "Hirshfeld_charge_e": 0.07}, {"part": "I", "count": 1, "distances_Å": {"Mn–I": 2.432}, "Hirshfeld_charge_e": -0.14}, {"part": "CO", "count": 3, "distances_Å": {"Mn–C": 1.815}, "Hirshfeld_charge_e": 0.02}], "angles_degrees": {"C–Mn–C": [91], "C–Mn–I": [123, 124, 126]}, "zero_point_energy_eV": 0.718, "harmonic_wavenumbers_cm⁻¹": "26 28 92 94 98 236 385 405 406 464 482 482 628 629 700 2122 2123 2186", "atoms_Å": "Mn 0.000 0.000 0.000; I -0.279 -1.728 -1.687; C -1.321 1.014 0.721; O -2.162 1.639 1.161; C 0.727 -0.277 1.638; O 1.188 -0.470 2.659; C 1.037 1.465 -0.252; O 1.694 2.376 -0.430"}}, {"species": "MnI(CO)3⁺", "spin": "sextet", "⟨S²⟩_in_ωB97M-V": 8.76, "spins_relaxed": ["doublet", "quartet", "sextet"], "starts_relaxed": {"by the learned potential": 28, "by DFT": 16}, "in_ωB97X-D3(BJ)": {"parts": [{"part": "Mn", "count": 1, "Hirshfeld_charge_e": 0.37, "Hirshfeld_spin": 4.52}, {"part": "I", "count": 1, "distances_Å": {"Mn–I": 2.473}, "Hirshfeld_charge_e": -0.11, "Hirshfeld_spin": 0.24}, {"part": "CO", "count": 3, "distances_Å": {"Mn–C": 2.294}, "Hirshfeld_charge_e": 0.25, "Hirshfeld_spin": 0.08}], "angles_degrees": {"C–Mn–C": [108, 109], "C–Mn–I": [110, 111]}, "zero_point_energy_eV": 0.593, "harmonic_wavenumbers_cm⁻¹": "28 30 34 37 38 175 216 222 222 240 241 254 255 256 309 2337 2338 2340", "atoms_Å": "Mn 0.000 0.000 0.000; I -0.316 -1.809 -1.656; C -2.006 0.971 0.544; O -3.038 1.355 0.721; C 0.966 -0.818 1.915; O 1.437 -1.338 2.781; C 1.381 1.611 -0.873; O 2.057 2.311 -1.417"}}, {"species": "MnI(CO)3⁻", "spin": "doublet", "⟨S²⟩_in_ωB97M-V": 0.77, "spins_relaxed": ["doublet", "quartet"], "electronic_energies_of_other_low_spins_over_this_one_eV": {"quartet": {"ωB97M-V": 0.2, "PBE0-D3(BJ)": 0.26, "r²SCAN-D4": 0.54, "B2GP-PLYP-D3(BJ)": 1.11}}, "starts_relaxed": {"by the learned potential": 40, "by DFT": 18}, "in_ωB97X-D3(BJ)": {"parts": [{"part": "Mn", "count": 1, "Hirshfeld_charge_e": -0.07, "Hirshfeld_spin": 0.87}, {"part": "I", "count": 1, "distances_Å": {"Mn–I": 2.555}, "Hirshfeld_charge_e": -0.38, "Hirshfeld_spin": 0.07}, {"part": "CO", "count": 1, "distances_Å": {"Mn–C": 1.771}, "Hirshfeld_charge_e": -0.18, "Hirshfeld_spin": -0.02}, {"part": "CO", "count": 2, "distances_Å": {"Mn–C": 1.799}, "Hirshfeld_charge_e": -0.18, "Hirshfeld_spin": 0.04}], "angles_degrees": {"C–Mn–C": [90, 101], "C–Mn–I": [117, 135]}, "zero_point_energy_eV": 0.681, "harmonic_wavenumbers_cm⁻¹": "34 49 77 83 88 198 357 380 420 444 495 530 586 595 686 1953 1956 2059", "atoms_Å": "Mn 0.000 0.000 0.000; I -1.448 -0.900 -1.903; C 0.897 1.500 0.287; O 1.480 2.485 0.469; C 1.466 -0.949 0.431; O 2.385 -1.542 0.809; C -0.772 0.166 1.616; O -1.178 0.235 2.698"}}], "notes_on_the_results": {"doubts": ["ωB97M-V is 0.76 eV from CCSD(T) for e⁻ + MnI(CO)3 → Mn(CO)3⁺ + I + 2 e⁻ (and over 0.35 eV for the adiabatic ionisation energy and 8 more thresholds), so the main value is unsure.", "CCSD(T) is unsure, since its triples move it by 1.61 eV for e⁻ + MnI(CO)3 → MnI(CO)2⁺ + CO + 2 e⁻ (and over 0.6 eV for the adiabatic ionisation energy and 8 more thresholds).", "The double hybrid lies 1.35 eV outside the other functionals' range for e⁻ + MnI(CO)3 → Mn(CO)3⁻ + I (and over 0.6 eV for the vertical ionisation energy and 4 more thresholds). Either side may be wrong, as where one determinant describes a species badly.", "The spin–orbit shift, which is only rough for a transition metal's ions, is 0.49 eV for e⁻ + MnI(CO)3 → Mn(CO)3 + I⁺ + 2 e⁻.", "The quintet of MnI(CO)3 lies too close to its singlet to be sure of its spin.", "In the reference determinant of CCSD(T), MnI(CO)3⁻ is a mixture of spins (⟨S²⟩ is 1.17, against 0.75 for a pure doublet), which makes CCSD(T) and B2GP-PLYP-D3(BJ) less sure.", "In the reference determinant of CCSD(T), Mn(CO)3 is a mixture of spins (⟨S²⟩ is 4.18, against 3.75 for a pure quartet), which makes CCSD(T) and B2GP-PLYP-D3(BJ) less sure.", "The quintet of Mn(CO)3⁻ lies too close to its triplet to be sure of its spin.", "The methods disagree on the spin of Mn(CO)3⁻: the singlet is lower in B2GP-PLYP-D3(BJ), by up to 0.24 eV. The relaxed Mn(CO)3⁻ is taken as the triplet in every method.", "In ωB97M-V, Mn(CO)3⁻ is a mixture of spins (⟨S²⟩ is 2.85, against 2.00 for a pure triplet), and no energy is corrected for that.", "In the reference determinant of B2GP-PLYP-D3(BJ), MnI(CO)2 is a mixture of spins (⟨S²⟩ is 6.57, against 6.00 for a pure quintet), which makes B2GP-PLYP-D3(BJ) less sure.", "In ωB97M-V, MnI(CO)2⁻ is a mixture of spins (⟨S²⟩ is 4.46, against 3.75 for a pure quartet), and no energy is corrected for that.", "In the reference determinant of CCSD(T), MnI(CO)3⁻ at the neutral's structure is a mixture of spins (⟨S²⟩ is 1.11, against 0.75 for a pure doublet), which makes CCSD(T) and B2GP-PLYP-D3(BJ) less sure."]}, "run_times": ["search over shapes, conformers and spins, with the learned potential OrbMol-v2, 2 runs (6 to 8 atoms): 20 to 42 s each on 4 vCPUs (AMD EPYC).", "ωB97X-D3(BJ) relaxations of a neutral species, with its vibrations, and its single points in four functionals and with spin–orbit coupling, and its ions at that structure, its Hartree–Fock orbitals and its dipole in small fields, in PySCF, 3 runs (6 to 8 atoms): 1,065 to 4,611 s each on 8 vCPUs (AMD EPYC).", "CCSD(T) in a quadruple-zeta basis, in PySCF, 6 runs (8 atoms): 642 to 13,895 s each on 32 vCPUs (AMD EPYC, Intel Xeon).", "search over the ions' shapes, conformers and spins, with the learned potential OrbMol-v2, 3 runs (6 to 8 atoms): 30 to 45 s each on 4 vCPUs (AMD EPYC).", "ωB97X-D3(BJ) relaxations of a cation, with its vibrations, and its single points in four functionals and with spin–orbit coupling, in PySCF, 3 runs (6 to 8 atoms): 705 to 2,038 s each on 8 vCPUs (AMD EPYC).", "ωB97X-D3(BJ) relaxations of an anion, with its vibrations, and its single points in four functionals and with spin–orbit coupling, in PySCF, 3 runs (6 to 8 atoms): 1,975 to 3,225 s each on 8 vCPUs (AMD EPYC).", "CCSD(T) in a quadruple-zeta basis, in PySCF, 12 runs (6 to 7 atoms): 1,047 to 3,728 s each on 16 vCPUs (AMD EPYC, Intel Xeon).", "ωB97X-D3(BJ) relaxations of a neutral species, with its vibrations, and its single points in four functionals and with spin–orbit coupling, and its ions at that structure, its Hartree–Fock orbitals and its dipole in small fields, in PySCF, 2 runs (1 to 2 atoms): 21 to 43 s each on 4 vCPUs (AMD EPYC).", "CCSD(T) in a quadruple-zeta basis, in PySCF, 5 runs (1 to 2 atoms): 7 to 45 s each on 4 vCPUs (AMD EPYC).", "ωB97X-D3(BJ) relaxations of a cation, with its vibrations, and its single points in four functionals and with spin–orbit coupling, in PySCF, 2 runs (1 to 2 atoms): 26 to 61 s each on 4 vCPUs (AMD EPYC).", "ωB97X-D3(BJ) relaxations of an anion, with its vibrations, and its single points in four functionals and with spin–orbit coupling, in PySCF (1 atoms): 39 s on 4 vCPUs (AMD EPYC).", "ωB97X-D3(BJ) relaxations of an anion, in PySCF (2 atoms): 14 s on 4 vCPUs (AMD EPYC).", "a repeat of a neutral's Hartree–Fock orbitals, in PySCF (8 atoms): 40 s on 16 vCPUs (AMD EPYC)."]}